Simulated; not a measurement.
{"formula": "NaMnAs", "space_group": "P4/nmm", "property": "infrared spectrum", "method": {"name": "r²SCAN, from the harmonic vibrations at Γ and the Born charges, with those charges from Berry phases, and with the electronic permittivity in HSE06", "program": "dft", "known_error": "In our tests of r²SCAN on 200 measured infrared and Raman lines of 41 crystals, half of the frequencies were within 1.6% and nine in ten within 7%, soft ones worst, but no intensity was compared with a measurement; none of those tests was on a magnet."}, "notes": ["In our tests HSE06's electronic permittivity was 5% below the measured one in MnO, and 7 to 25% below PBEsol+U's in four oxides.", "By symmetry, the optical modes are 2A1g + B1g + 3Eg, seen in Raman spectra alone; and 2A2u + 2Eu, seen in infrared spectra alone.", "Only a few kinds of bond are examined in naming a mode's motion, so it may also stretch others.", "The lines are at their harmonic, transverse frequencies. Stability away from Γ wasn't calculated. Intensities are areas, averaged over directions and for a mole of the formula as it's written. A relative one has the largest as 100, and is null where symmetry forbids the line. Brackets give the direction of the field that is absorbed. Only the main shares of the kinetic energy are given.", "The remaining notes are on the crystal's structure and ground state.", "r²SCAN can choose the wrong magnetic order, or give one to a crystal that really has none."], "caution": "The crystal's structure or ground state is in some doubt; see the notes after the results.", "structure": {"origin_choice": 2, "cell": {"a": 4.178, "c": 7.042}, "sites": [["Na", "2c", 0.25, 0.25, 0.3561], ["Mn", "2a", 0.75, 0.25, 0], ["As", "2c", 0.25, 0.25, 0.7877]], "relaxed_in": "r²SCAN", "starting_structure": "a measured one from the Crystallography Open Database"}, "values": {"infrared_active_lines": 4, "strongest_line_cm-1": 210, "its_intensity_km_per_mol": 218, "total_intensity_km_per_mol": 442, "highest_polar_longitudinal_frequency_cm-1": 251, "lines": [{"frequency_cm-1": 110, "symmetry": "Eg", "relative_intensity": null, "raman_active": true, "kinetic_energy": "As 68%, Mn 20%"}, {"frequency_cm-1": 126, "symmetry": "Eu (⊥ c)", "relative_intensity": 47, "raman_active": false, "kinetic_energy": "Na 84%"}, {"frequency_cm-1": 145, "symmetry": "Eg", "relative_intensity": null, "raman_active": true, "kinetic_energy": "Na 84%"}, {"frequency_cm-1": 168, "symmetry": "B1g", "relative_intensity": null, "raman_active": true, "kinetic_energy": "Mn 100%", "motion": "stretches Mn–As"}, {"frequency_cm-1": 169, "symmetry": "A2u (∥ c)", "relative_intensity": 53, "raman_active": false, "kinetic_energy": "Na 82%, As 16%"}, {"frequency_cm-1": 174, "symmetry": "A1g", "relative_intensity": null, "raman_active": true, "kinetic_energy": "As 93%"}, {"frequency_cm-1": 180, "symmetry": "A1g", "relative_intensity": null, "raman_active": true, "kinetic_energy": "Na 93%"}, {"frequency_cm-1": 210, "symmetry": "Eu (⊥ c)", "relative_intensity": 100, "raman_active": false, "kinetic_energy": "Mn 54%, As 45%", "motion": "stretches Mn–As"}, {"frequency_cm-1": 217, "symmetry": "Eg", "relative_intensity": null, "raman_active": true, "kinetic_energy": "Mn 69%, As 28%", "motion": "stretches Mn–As"}, {"frequency_cm-1": 248, "symmetry": "A2u (∥ c)", "relative_intensity": 4, "raman_active": false, "kinetic_energy": "Mn 63%, As 35%", "motion": "stretches Mn–As"}]}, "ground_state": {"method": "r²SCAN", "program": "dft", "energy_above_hull_meV_per_atom": 0, "magnetic_order": "antiferromagnetic"}, "notes_on_the_results": {"notes": ["The Born charges, as means over directions and each element's atoms, are 1.23 for Na, 0.94 for Mn and −2.16 for As. A line's dipole needn't follow from the mean Born charges, since their principal values run from 0.22 to 1.29 for Mn and from −2.42 to −1.65 for As.", "The remaining notes are on the crystal's structure and ground state.", "Without a U, the gap in r²SCAN of a compound with moments on an open d shell can be several times too narrow."]}, "run_times": {"this_property": ["r²SCAN finite-difference Γ-point phonons with their ground state (6 atoms, 192 k-points, spin-polarised): 67 s on 16 vCPUs (AMD EPYC).", "r²SCAN single point with Berry-phase polarisation, 6 runs (6 atoms, 486 k-points, spin-polarised): 20 to 34 s each on 4 vCPUs (AMD EPYC), summing to 3.0 min.", "r²SCAN single point with Berry-phase polarisation, 3 runs (6 atoms, 486 k-points, spin-polarised): 14 to 23 s each on 16 vCPUs (AMD EPYC), summing to 59 s.", "HSE06 single point (6 atoms, 64 k-points, spin-polarised): 22 s on 16 vCPUs (AMD EPYC).", "HSE06 DFPT permittivity and Born charges with their ground state (6 atoms, 64 k-points, further k-points of its own for the field's response, spin-polarised): 6.4 min on 16 vCPUs (AMD EPYC).", "Together these used 2.6 vCPU-hours."]}}